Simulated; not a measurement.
{"formula": "Rb2CuCdF6", "space_group": "P4/mmm", "property": "band gap", "method": {"name": "HSE06, without phonons or spin–orbit coupling", "program": "dft", "known_error": "In our tests on 44 magnetic insulators of 3d metals, HSE06 missed the measured gap, mostly an edge of absorption, by 0.7 eV on average, and was usually too wide."}, "notes": ["Whether the gap is direct is judged in the zone of the magnetic cell, which is twice as large as the crystal's primitive cell and folds its bands.", "Excitations within a partly filled d shell can absorb light far below this gap.", "The remaining notes are on the crystal's structure and ground state.", "r²SCAN can choose the wrong magnetic order, or give one to a crystal that really has none."], "structure": {"cell": {"a": 5.884, "c": 4.432}, "sites": [["Rb", "2e", 0, 0.5, 0.5], ["Cu", "1a", 0, 0, 0], ["Cd", "1c", 0.5, 0.5, 0], ["F", "1b", 0, 0, 0.5], ["F", "1d", 0.5, 0.5, 0.5], ["F", "4j", 0.2345, 0.2345, 0]], "relaxed_in": "r²SCAN", "starting_structure": "a calculated one, made by putting other elements into a structure from the Materials Project or the Crystallography Open Database and relaxing it with the learned potential PET-OMat"}, "values": {"band_gap_eV": 3.75, "gap_type": "indirect", "least_direct_gap_eV": 3.89, "sizes_of_the_largest_moments_within_atomic_spheres_μB": {"Cu": 0.84}}, "ground_state": {"method": "r²SCAN", "program": "dft", "energy_above_hull_meV_per_atom": 25, "band_gap_eV": 0.62, "magnetic_order": "antiferromagnetic"}, "run_times": {"this_property": ["HSE06 single point with band energies (20 atoms, 3×3×3 k-mesh, bands at 6 k-points, spin-polarised): 63 s on 16 vCPUs (Intel Xeon)."]}}